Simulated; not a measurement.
{"formula": "CuCo2FeCr8S16", "space_group": "R3m", "property": "band gap and magnetic moments under pressure", "method": {"name": "r²SCAN, from cells of slightly less and more volume with the shape and atoms relaxed, at 0 K", "program": "dft", "known_error": "In our tests of r²SCAN on nine mostly stiff crystals without moments, the gap's dE/d ln V was on average 1.0 eV from the measured one and its dE/dP 7 meV per GPa, though a soft crystal's error per GPa can be many times that, and those tests say nothing of a magnet's slopes."}, "notes": ["The remaining notes are on the crystal's structure and ground state.", "r²SCAN's large moments can open a gap in a chalcogenide or pnictide of Fe, Co or Ni that is really a metal, as FeSe is, though a real gap may also be over twice as wide.", "r²SCAN can choose the wrong magnetic order, or give one to a crystal that really has none."], "caution": "Some of these results are doubtful; see the notes after them.", "values": {"gap_slope_with_pressure_meV_per_GPa": -18.8, "gap_slope_with_log_volume_eV": 1.75, "least_direct_gap_slope_with_log_volume_eV": 0.96, "log_moment_slope_with_log_volume": 0.52, "hydrostatic_bulk_modulus_GPa": 93.5}, "structure": {"cell": {"a": 7.004, "c": 34.322}, "sites": [["Cu", "3a", 0, 0, -0.0001], ["Co", "3a", 0, 0, 0.1248], ["Co", "3a", 0, 0, 0.5], ["Fe", "3a", 0, 0, 0.6251], ["Cr", "3a", 0, 0, 0.3142], ["Cr", "3a", 0, 0, 0.812], ["Cr", "9b", 0.165, 0.835, 0.3957], ["Cr", "9b", 0.1655, 0.8345, 0.8955], ["S", "3a", 0, 0, 0.1913], ["S", "3a", 0, 0, 0.4336], ["S", "3a", 0, 0, 0.6913], ["S", "3a", 0, 0, 0.9333], ["S", "9b", 0.1564, 0.8436, 0.2696], ["S", "9b", 0.1562, 0.8438, 0.7695], ["S", "9b", 0.1776, 0.8224, 0.5221], ["S", "9b", 0.1772, 0.8228, 0.0224]], "relaxed_in": "r²SCAN", "starting_structure": "a calculated one from the Alexandria database"}, "ground_state": {"method": "r²SCAN", "program": "dft", "energy_above_hull_meV_per_atom": 4, "band_gap_eV": 0.29, "magnetic_order": "ferrimagnetic"}, "notes_on_the_results": {"notes": ["With 1% less and more volume (steps of 0.01 in ln V), and the shape and atoms relaxed, in the same magnetic order, the pressure changes by +0.95 and −0.92 GPa, which is a bulk modulus of 93.5 GPa. Each 1% of volume changes a by 0.34% and c by 0.33%.", "The r²SCAN gap changes by −18 meV when squeezed and by +17 meV when stretched, so dE/d ln V is 1.75 eV and dE/dP is −18.8 meV per GPa.", "The least direct gap changes by −10 meV when squeezed and by +9 meV when stretched, so its dE/d ln V is 0.96 eV and its dE/dP is −10.3 meV per GPa.", "The integral of the spin density's size, which is 1.27 μB per atom, changes by −0.53% when squeezed and by +0.52% when stretched, so d ln m/d ln V is 0.52. The net moment doesn't change.", "A slope of under 1 eV in the volume is within the method's error, so even its sign is unsure."]}, "run_times": {"this_property": ["r²SCAN relaxation in a fixed cell, 5 runs (28 atoms, 108 k-points, spin-polarised): from 35 s (1 step) to 1.9 min (4 steps) on 16 vCPUs, summing to 5.3 min.", "r²SCAN single point with band energies, 3 runs (28 atoms, 108 k-points, bands at 37 k-points, spin-polarised): 75 s to 2.0 min each on 16 vCPUs (Intel Xeon), summing to 4.6 min.", "Together these used 2.7 vCPU-hours."]}}